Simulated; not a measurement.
{"material": "amorphous W₆₇B₃₃", "nominal_atomic_percent": {"B": 33.0, "W": 67.0}, "how_its_cells_were_made": "The learned potential PET-MAD-S 1.6 cooled 6 melts of about 100 atoms (starting temperature 4500 K) at 120 K/ps, with its pressure corrected to DFT's, to 45% of their starting temperature, and then to 300 K in a few ps. VASP, in r²SCAN at one k-point, without spin, then relaxed each glass's atoms and volume at 0 K. So fast a quench leaves more disorder than a real glass has, and the composition may really crystallise or unmix.", "cells": 6, "density": {"method": "The volume that VASP's r²SCAN gave after the learned potential's quench.", "known_error": "Against 31 measured amorphous metals it was 3% high on average, and its root-mean-square error in a change was 9%.", "g_per_cm3": 16.4}, "resistivity": {"method": "Calculated by the Kubo–Greenwood formula, in r²SCAN without spin, by our plane-wave PAW DFT code, at 500 eV on a shifted 3×3×3 mesh. The formula's delta function is broadened to a half-width of 0.1 eV at 1/e of its height. The cells' conductivities are averaged over the axes and then over the cells. The structure is VASP's relaxed one, with no thermal motion, so the temperature enters only by the Fermi function. Spin–orbit coupling, localisation beyond the cell, and a real sample's impurities, voids and surfaces are left out.", "known_error": "It narrowly missed our bar on 93 measured amorphous metals with under 40% of Mn, Fe and Co. It was about 10% low on average, and the root-mean-square error of the logarithm was 26% (32% among films), against 53% for one constant. By a split made afterwards, the 71 that are based on transition metals give 21% against 28%, with 83% of clearly different pairs in the right order, where our bar is 85%. All ten that measure over 300 µΩ cm came out at 0.4 to 0.7 of that. Only one of the 93 held nitrogen, and none was a boride or phosphide of an early transition metal.", "numerical_tests": "In tests on other cells, a 4×4×4 mesh moved seven resistivities by −2 to +7%. In PBEsol, 200 atoms moved three glasses' by about 1%, and raised a better conductor's by 19%. Our own sum on VASP's matrix elements agreed within 3% in three cells, in r²SCAN and PBEsol.", "cautions": ["Some of these results are doubtful; see the notes after them."], "at_300_k_microohm_cm": 160.0, "its_standard_error_over_the_cells": 6.0, "by_cell_microohm_cm": {"1": 177.0, "2": 179.0, "3": 156.0, "4": 142.0, "5": 160.0, "6": 153.0}, "at_other_broadenings_microohm_cm": {"0.05 eV": 164.0, "0.2 eV": 161.0, "0.4 eV": 155.0}, "notes_on_the_results": {"cautions": ["In cells 1, 2 and 5, the program found no broadening at which the conductivity is level at 300 K.", "Among the checked alloys that were calculated at 100 to 200 µΩ cm, one constant did as well as this method (22%), so a small difference from another such alloy may not be real."]}}, "thermal_conductivity": {"method": "The electrons' part is from the same Kubo–Greenwood sums, in r²SCAN without spin, by our plane-wave PAW DFT code. The vibrations' part is by the harmonic theory of Allen and Feldman, in r²SCAN without spin, by our plane-wave PAW DFT code. That relaxed the atoms of cells 1 and 2 again, and found the force constants by perturbation theory, at 500 eV and Γ with the levels smeared by 0.2 eV. They were interpolated to 4×4×4 wavevectors, and the theory's delta function was given a standard deviation of 0.56 to 0.59 meV. The structure is frozen at every temperature. Anharmonicity and the long free paths of sound waves are left out.", "known_error": "It failed our check on 17 totals from laboratories, with a root-mean-square error of the logarithm of 44%, against 42% for a guess from one resistivity for all. Without one paper's three Fe–Sn films, whose values are indirect, those are 27 and 39%. By a split made afterwards, the seven non-magnetic ones, all bulk glasses of Zr or Pd, give 9 and 15%, but are too few to judge by. The electrons' part has the resistivity's error. In five non-magnetic glasses the vibrations' part was 0.4 to 0.8 of what the measured total leaves after the Wiedemann–Franz law. Only room temperature was compared.", "total_at_300_k_w_per_m_k": 5.0, "electrons_part_at_300_k_w_per_m_k": 4.47, "their_lorenz_number_v2_per_k2": 2.39e-08, "vibrations_part_at_300_k_w_per_m_k": 0.54, "total_by_temperature_w_per_m_k": {"100 K": 1.97, "150 K": 2.78, "200 K": 3.54, "250 K": 4.27, "300 K": 5.0, "400 K": 6.47, "500 K": 7.97, "600 K": 9.5}}, "thermopower": {"method": "The same Kubo–Greenwood sums, in r²SCAN without spin, by our plane-wave PAW DFT code.", "known_error": "It isn't converged in the mesh or the broadening, and halving or doubling that flipped its sign in about a third of 270 alloys. In three papers' nine glasses, eight of them based on Ca or Ga, its sign was right, and its root-mean-square error was 4 µV/K, against 6 for guessing zero. It didn't follow their changes with composition.", "at_300_k_microvolt_per_k": -2.5, "its_standard_error_over_the_cells": 2.0, "at_other_broadenings_microvolt_per_k": {"0.05 eV": -3.7, "0.2 eV": -2.0}}, "density_of_states": {"method": "Our sums over the same levels, in r²SCAN without spin, by our plane-wave PAW DFT code, each broadened by exp(−x²/s²) with s = 0.15 eV, and counting both spins.", "known_error": "It wasn't checked against measurements. A measured Sommerfeld coefficient is larger than the bare one, by the electrons' coupling to vibrations and spins.", "at_the_fermi_level_per_ev_and_atom": 0.43, "bare_sommerfeld_coefficient_mj_per_k2_and_mole_of_atoms": 1.0, "by_depth_below_the_fermi_level_per_ev_and_atom": {"0.5 eV": 0.48, "1 eV": 0.52, "1.5 eV": 0.61, "2 eV": 0.69, "2.5 eV": 0.79, "3 eV": 0.83, "3.5 eV": 0.84, "4 eV": 0.81, "4.5 eV": 0.71, "5 eV": 0.57, "5.5 eV": 0.44, "6 eV": 0.38, "6.5 eV": 0.34, "7 eV": 0.32, "7.5 eV": 0.19, "8 eV": 0.17}}, "thermodynamics": {"method": "Our harmonic sums over the modes of cells 1 and 2, in r²SCAN without spin, by our plane-wave PAW DFT code, at constant volume and with no part for electrons or spins.", "known_error": "They weren't checked against measurements. They leave out anharmonicity, expansion, the glass transition and the configurational entropy.", "heat_capacity_j_per_g_k": {"100 K": 0.0966, "150 K": 0.123, "200 K": 0.141, "250 K": 0.154, "300 K": 0.164, "400 K": 0.175, "500 K": 0.182, "600 K": 0.186}, "vibrational_entropy_at_300_k_j_per_k_and_mole_of_atoms": 27.3, "zero_point_energy_mev_per_atom": 51.9}, "run_times": ["r²SCAN ground state and Kubo–Greenwood sums in our DFT code, 6 runs (97 to 103 atoms): 124 to 166 s each on 16 vCPUs (AMD EPYC).", "r²SCAN relaxation, perturbation theory and Allen–Feldman sums in our DFT code, 2 runs (97 to 103 atoms): 461 to 546 s each on 16 vCPUs (AMD EPYC)."]}